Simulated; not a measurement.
{"title": "Further dissociation, on bare Al(111): first SiH₂Cl₂ dissociates at its bond to Cl; and in this step the fragment gives Cl to the face", "sort": "further dissociation", "process": "Steps of this sort occur in chemical vapour and atomic layer deposition. These molecules and this surface are one of many combinations that were calculated for comparison, and need not be a working process.", "equation": "SiH₂Cl* → SiH₂* + Cl*", "notation": "A star marks what is bound to the surface.", "surface": "bare Al(111), carrying the product of SiH₂Cl₂ → SiH₂Cl* + Cl*. Its Si atom is bonded to one Al of the face's own", "molecules": ["SiH₂Cl₂, dichlorosilane (DCS)"], "series": [{"series": "on several surfaces: first SiH₂Cl₂ dissociates at its bond to Cl; and in this step the fragment gives Cl to the face", "what_changes": "the surface", "here": "bare Al(111)"}, {"series": "on bare Al(111): SiH₂Cl₂ loses one Cl after another, the first as it arrives from the gas", "what_changes": "the number of ligands already lost", "here": 1}], "method": {"slab": "The slab was cut from the bulk crystal, with 4 atomic layers. The lowest 2 are held at the bulk's places. The cell has r²SCAN+rVV10's own lattice constants. For this record DFT relaxed all but the 32 held atoms of the slab's 69 (Al₆₄SiH₂Cl₂), in a periodic cell of 11.28 by 11.28 Å at 120° (1.10 nm²) that is 22.5 Å high.", "dft": "Plane-wave PAW DFT in our DFT code, with a cutoff of 510 eV (around which the plane waves fade out), a 3×3 mesh of k-points centred on Γ, Gaussian smearing of 0.2 eV and a dipole correction. Structures were converged on r²SCAN+rVV10's own forces, to 0.03 eV/Å unless a doubt says otherwise, by our optimiser, in which a learned potential only chooses the next point. Each energy is then a single point with a search for lower electronic states, magnetic ones included. The values in rev-vdW-DF2 and RPBE are such single points on r²SCAN+rVV10's structures, and not those methods' own minima or saddles. RPBE has no dispersion term, so can put a state that dispersion binds, as it does a large adsorbed molecule, far too high.", "search": "Paths were searched with the potential PET-MAD (PET-MAD-S 1.6, learned from r²SCAN without spin), with D3(BJ) added. From 3 choices of reacting atoms it relaxed 240 poses with the bonds half made, tried to climb from 4 of them to saddles, and drove the bonds from 78 other starts, and found 0 paths. The choices were of these sorts: towards an Al atom bonded to several Al and one Cl; towards an Al atom bonded to several Al and one Si; towards an Al atom bonded to several Al. A second learned potential made 69 further searches for saddles. The product that is given began as the second potential's proposal. A path, or another reaction altogether, may exist.", "zero_point_terms": "They are harmonic, from the vibrations of 6 atoms at and around the reacting bonds, with all the others held. Each is for r²SCAN+rVV10's own states, and needn't suit a method whose value is between others."}, "known_errors": ["This sort of step hasn't been checked against measurements. Where 17 of our saddles' energies from the gas were set against experiments, mostly for small molecules on silicon and metals, r²SCAN+rVV10 was off by 0.38 eV on average (70% of their mean size), and too low in 16. On the same structures the error was 0.30 eV (55%) in rev-vdW-DF2, 0.28 eV (51%) in RPBE.", "In 97 random steps of this kind, searched with one potential, a second search with twice the tries found a path more than 0.1 eV lower, or one with no barrier, in 16, where barriers averaged 0.9 eV. Three slower ones hadn't ended, and neither search can find a mechanism that wasn't among its routes.", "On our structures, mostly of non-metals, VASP's single points repeated 133 of r²SCAN+rVV10's barriers to 0.008 eV on average (1% of their mean size), and 159 reaction energies to 0.012 eV (1%). A finer k-mesh moved such values by under 0.01 eV on average (under 1%), and by 0.17 eV at most.", "Energies are electronic ones, extrapolated to no smearing, with no zero-point, thermal or entropy terms and no spin–orbit coupling. They hold for this slab and coverage, and the slab's size wasn't varied for this case."], "reacting_bonds": {"where_the_product's_search_began": "towards an Al atom bonded to several Al and one Si", "bonds_to_break": ["Si65–Cl68"], "pairs_that_the_search_drew_together": ["Cl68–Al63"]}, "outcome": "No path for this step was found, so the barrier is unknown. One search ended thus: “The search with the potential found no path.” The product is the lowest that a separate search with the potential found, relaxed by DFT.", "values": [{"quantity": "barrier", "definition": "No path was found.", "eV": null}, {"quantity": "reaction energy", "definition": "The energy of the surface after the step less that of the surface before the step. It's negative where the step releases energy.", "eV": {"r²SCAN+rVV10": 0.13, "rev-vdW-DF2": 0.17, "RPBE": 0.23}, "agreement": "The slab's 2 methods with dispersion agree on the sign, and span 0.04 eV, or 31% of r²SCAN+rVV10's value. RPBE, without dispersion, has the same sign as r²SCAN+rVV10.", "zero_point_term_to_add_eV": {"r²SCAN+rVV10": -0.04}}], "states": {"about": "All of these are r²SCAN+rVV10's, unless a key names another method. An atom's number is its place in the cell, and a bonded neighbour is any atom within about 1.3 times the sum of the covalent radii, which at a saddle can be a mere contact. Energies count from the surface before the step, with any arriving gas far away. Stiff vibrations are the harmonic ones above 1300 cm⁻¹, of the atoms around the reacting bonds alone. Bader's charges are left out where their basins were doubtful, and on a slab with covalent bonds between like atoms, where their signs can mislead. Löwdin's are on another scale, and are too positive by the electrons that their orbitals miss, as their mean shows. The dipole is the whole cell's, and is positive where its positive end is on top.", "in_order": [{"state": "the surface before the step", "is": "a minimum", "energy_eV": 0.0, "lengths_Å": {"Si65–Cl68": 2.22, "Cl68–Al63": 3.63}, "stiff_vibrations_per_cm": [2191, 2213], "bonded_neighbours_Å": {"Al63": "Si65 2.48, 9 Al at 2.84 to 2.90", "Si65": "H67 1.48, H66 1.48, Cl68 2.22, Al63 2.48", "Cl68": "Si65 2.22, Al59 2.54"}, "loewdin_charges_e": {"Al63": -0.07, "Si65": 0.49, "Cl68": -0.18, "mean of all atoms": 0.05}, "work_function_eV": 4.59, "dipole_e_Å": -0.3}, {"state": "the surface after the step", "is": "a minimum", "energy_eV": 0.13, "lengths_Å": {"Si65–Cl68": 3.6, "Cl68–Al63": 3.83}, "stiff_vibrations_per_cm": [1693, 2167], "bonded_neighbours_Å": {"Al63": "Si65 2.47, 9 Al at 2.74 to 3.10", "Si65": "H67 1.49, H66 1.57, Al62 2.47, Al63 2.47, Al58 2.71", "Cl68": "Al59 2.19"}, "loewdin_charges_e": {"Al63": 0.0, "Si65": 0.26, "Cl68": -0.32, "mean of all atoms": 0.05}, "work_function_eV": 4.83, "dipole_e_Å": -0.45, "other_bonds_since_the_reactants": "Al58–Si65, Al58–H66 and Al62–Si65 formed"}]}, "structures": {"about": "Positions in Å of the reacting groups and the atoms that hold them, with the vacuum along +z. The slab is periodic in its plane, so two bonded atoms may be printed a cell apart. The minima and saddles are r²SCAN+rVV10's.", "the surface before the step": "Al58 -1.42 -0.84 12.83; Al59 -2.85 1.62 13.04; Al62 1.41 -0.83 12.84; Al63 0.00 1.62 13.00; Si65 -0.34 1.62 15.46; H66 -0.08 0.40 16.26; H67 -0.07 2.81 16.29; Cl68 -2.57 1.63 15.56", "the surface after the step": "Al58 -1.45 -0.85 12.89; Al59 -2.89 1.67 13.21; Al62 1.51 -0.94 12.96; Al63 -0.04 1.75 12.93; Si65 0.23 0.13 14.78; H66 -1.11 -0.69 14.75; H67 0.41 0.29 16.25; Cl68 -2.97 1.68 15.40"}, "run_times": ["search for the lowest product with the learned potential PET-MAD and D3(BJ), 2 runs (69 atoms): 190 to 293 s each on 16 vCPUs (AMD EPYC, Intel Xeon).", "first guesses at the step's saddles with the learned potential PET-MAD and D3(BJ), 3 runs (69 atoms): 164 to 287 s each on 16 vCPUs (AMD EPYC).", "relaxations with a learned potential, and not DFT, 2 runs (69 atoms): 16 to 61 s each on one shared H100.", "checks of the proposed structures with the learned potential PET-MAD and D3(BJ), 2 runs (69 atoms): 19 to 25 s each on 8 vCPUs (AMD EPYC, Intel Xeon).", "r²SCAN+rVV10 relaxation in our DFT code, with the learned potential PET-MAD choosing the steps, 7 runs (64 to 69 atoms): 23 to 432 s each on 16 vCPUs (AMD EPYC, Intel Xeon).", "r²SCAN+rVV10 single point in our DFT code, with a search for lower electronic states, 7 runs (64 to 69 atoms): 84 to 293 s each on 16 vCPUs (AMD EPYC, Intel Xeon).", "r²SCAN+rVV10 relaxation of a molecule in our DFT code, with the learned potential PET-MAD choosing the steps (5 atoms): 16 s on 8 vCPUs (AMD EPYC).", "r²SCAN+rVV10 single point of a molecule in our DFT code, with a search for lower electronic states (5 atoms): 19 s on 8 vCPUs (AMD EPYC).", "search for the step's paths with the learned potential PET-MAD and D3(BJ), 2 runs (69 atoms): 2,272 to 4,196 s each on 16 vCPUs (AMD EPYC).", "searches for saddles and their ends with a learned potential, and not DFT, 4 runs (69 atoms): 4 to 14 s each on one shared H100.", "rev-vdW-DF2 single point in our DFT code, with a search for lower electronic states, 2 runs (69 atoms): 142 to 159 s each on 16 vCPUs (Intel Xeon).", "RPBE single point in our DFT code, with a search for lower electronic states, 2 runs (69 atoms): 59 to 62 s each on 16 vCPUs (AMD EPYC).", "r²SCAN+rVV10 force constants by finite differences in our DFT code, 2 runs (69 atoms): 253 to 430 s each on 16 vCPUs (AMD EPYC, Intel Xeon)."]}